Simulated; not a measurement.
{"formula": "C18H16Br2N4", "space_group": "P2_1/c", "property": "spin–orbit splittings at the band edges", "method": {"name": "r²SCAN with spin–orbit coupling", "program": "dft", "known_error": "In our tests on 11 semiconductors with no atom heavier than tellurium, r²SCAN's split-off energies were typically 5% under the measured ones (in Carrier and Wei, arXiv:cond-mat/0403409), while its gaps are usually too narrow, and its spin splittings have had only one test against measurement (Sakano et al., arXiv:1205.3005)."}, "notes": ["The bands, and so the gap, were made self-consistent with spin–orbit coupling, with no atom moved.", "The crystal has an inversion, which with time reversal keeps every level twofold, so no band's spins are split.", "Coordinates of k are in the reciprocal axes of the conventional cell."], "caution": "The crystal's structure or ground state is in some doubt; see the notes after the results.", "values": {"r²SCAN_gap_without_the_coupling_eV": 1.9, "r²SCAN_gap_with_the_coupling_eV": 1.9, "valence_top_at": "Γ", "conduction_bottom_at": "zone-boundary point k = (0.5, 0.5, −0.5)", "valence_spin_splitting_meV": 0, "valence_spin_splitting_coefficient_α_eV_Å": 0, "conduction_spin_splitting_meV": 0, "conduction_spin_splitting_coefficient_α_eV_Å": 0}, "structure": {"cell": {"a": 6.851, "b": 3.9, "c": 31.232, "beta": 99.48}, "sites": [["C", "4e", 0.0315, 0.0416, 0.3028], ["C", "4e", 0.0607, 0.2561, 0.8892], ["C", "4e", 0.1065, 0.5627, 0.1307], ["C", "4e", 0.1185, 0.4609, 0.174], ["C", "4e", 0.1946, 0.2772, 0.8235], ["C", "4e", 0.2126, 0.1769, 0.8667], ["C", "4e", 0.2451, 0.7368, 0.9839], ["C", "4e", 0.2658, 0.4783, 0.1073], ["C", "4e", 0.4152, 0.5523, 0.0101], ["H", "4e", 0.0228, -0.0373, 0.2694], ["H", "4e", 0.0682, 0.176, 0.9226], ["H", "4e", 0.1162, 0.5678, 0.9768], ["H", "4e", 0.2003, 0.549, 0.5025], ["H", "4e", 0.2461, 0.1827, 0.6897], ["H", "4e", 0.2856, 0.6783, 0.4535], ["H", "4e", 0.3408, 0.4645, 0.3825], ["H", "4e", 0.3915, 0.1683, 0.6243], ["N", "4e", 0.2603, 0.573, 0.0676], ["N", "4e", 0.4242, 0.0286, 0.5508], ["Br", "4e", 0.3951, 0.1524, 0.7911]], "relaxed_in": "r²SCAN+rVV10", "starting_structure": "a measured one from the Crystallography Open Database"}, "ground_state": {"method": "r²SCAN+rVV10", "program": "dft", "energy_above_hull_meV_per_atom": 326, "magnetic_order": "none"}, "notes_on_the_results": {"notes": ["Without the coupling, neither edge is a threefold level that lies clear of the other bands, so no split-off energy is given.", "The remaining notes are on the crystal's structure and ground state.", "Its volume ends 7% smaller than in the measured structure from which it began. The calculation leaves out thermal and zero-point expansion.", "In our tests on crystals of molecules, so narrow a gap in r²SCAN+rVV10 was typically 25 to 40% narrower than HSE06's, which may itself be too narrow."]}, "run_times": {"this_property": ["r²SCAN single point, 2 runs (80 atoms): 8 s (18 k-points) and 12 s (48 k-points) on 16 vCPUs (AMD EPYC).", "r²SCAN single point with band energies, 2 runs (80 atoms, 18 k-points): 16 s (bands at 17 k-points) and 18 s (bands at 38 k-points) on 16 vCPUs (AMD EPYC).", "r²SCAN+SOC single point with band energies (80 atoms, 18 k-points, with a search for the band edges over many further k-points): 29 s on 16 vCPUs (AMD EPYC).", "Together these used 22 vCPU-minutes."]}}